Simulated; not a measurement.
{"material": "amorphous SiO₂/largely crystalline HfO₂ with an oxide layer of Ac", "family": "dipole layers between amorphous silica and largely crystalline hafnia", "design": {"dopant": "Ac", "codopant": null, "share": 50}, "added_cations_1e14_per_cm2": {"Ac": 7.26}, "method": "Learned potentials made this structure. NEP89 quenched the two films, and PET-MAD relaxed them, and then, with every mass set to 25 u, melted the middle of the stack at 5000 K, held it at 3200 K for 4.5 ps, cooled it to 1400 K in 9 ps and then to 100 K, and relaxed it. r²SCAN at 500 eV (PAW, Γ point, dipole correction) then relaxed it for up to 12 steps, towards 0.12 eV/Å. Atoms tagged 0 stayed where the potentials put them, and those tagged 2 moved as one body. The undoped stacks' and crystalline oxides' values were calculated beforehand in the DFT code, with the same PAW files. A threshold shift is the vacuum step of a blank, which is the same stack with a layer of HfO₂, less this stack's.", "check_against_measurements": "This method missed its check: for six elements, differences between mean shifts were 0.32 V off, where 0.25 was allowed and predicting no change gives 0.44. That supports a large change's direction, and not its size. The other quantities are unchecked. No measured shift was compared for Ac.", "limits": "There is no silicon channel, gate metal or fixed charge, and the layer was put at the interface by hand. The potentials have no explicit long-range electrostatics. PET-MAD's energies favour large dipoles more than r²SCAN's do, so it probably exaggerates differences between layers. The slab's free faces can set its gap. The melt's height is fixed by an assumed volume for each oxide, which the added thickness mostly repeats.", "note": "This is one small glass. Its step scatters from glass to glass by 0.6 to 1.2 V, depending on the layer, so only the mean of many is a prediction. A state's shares are as the DFT code divides it among the atoms, and another division would give other shares.", "zero_of_the_shifts": "The blank only adds HfO₂ to HfO₂, which should shift nothing, yet its vacuum step lies 0.26 ± 0.05 V from that of the stack with no layer, for an unknown cause. So the zero of these shifts is unsure by about that much, and those from the blank were mostly more negative than the measured ones.", "threshold_shift_of_all_cells_V": {"mean": -0.705, "standard_error": 0.076, "cells": 128, "mean_from_the_stack_with_no_layer": -0.44}, "r2SCAN": {"vacuum_step_hafnia_less_silica_eV": -0.669, "slab_gap_eV": 4.26, "highest_filled_state_shares": {"O": 0.94, "Si": 0.0, "Hf": 0.01, "Ac": 0.05}, "lowest_empty_state_shares": {"O": 0.65, "Si": 0.12, "Hf": 0.03, "Ac": 0.2}, "threshold_shift_V": -0.597, "largest_force_left_eV_per_angstrom": 0.104, "dopants": {"Ac": {"effective_coordination_number": 5.51, "oxygen_bond_angstrom": 2.515, "share_of_its_oxygens_on_Si": 0.39, "share_of_its_oxygens_on_Hf": 0.57}}, "Si_O_Si_bridges": 43, "oxygens_on_one_Si": 10, "O_O_bonds": 0}, "structure_from_the_learned_potentials": {"cell_angstrom": [10.5, 10.5, 30.0], "elements": "O O Si O O O O O O Si Si O Si Si Si O O O Si O O O Si O O O Si Si O O Si O O O Si O Si O O Si O O O O O Si O Si O Si Si O O Si Si Si O O O O O Si O O O O Si Si O O O O Hf O O Hf Hf O O Hf O O O Hf O O O O O O O O O Hf O O O Hf Hf O O Hf O Hf O O Hf O Hf O Hf O O O Hf O Hf Hf O O O O O Hf Hf O Hf Hf Hf Hf O O O O O O Hf O O O O Hf O O Ac O O O O O Ac O O Ac Ac Ac O Ac O Ac O Ac O O", "tags": "01111011100000101111101111100001011011100010001001100011011011101101010121122121111122211211222211222111122221212111122222112112111111221122222211111111111111111111", "positions_angstrom": [[4.499, 5.243, 8.104], [2.198, 2.642, 9.562], [5.695, 8.427, 12.679], [9.162, 9.089, 11.348], [2.803, 0.216, 12.469], [5.368, 9.921, 7.934], [5.735, 10.224, 16.424], [0.874, 10.418, 10.702], [8.597, 6.384, 11.091], [0.792, 3.009, 8.754], [7.914, 2.068, 6.48], [8.447, 5.785, 8.613], [2.76, 0.124, 5.74], [0.438, 2.083, 5.97], [7.761, 5.46, 10.052], [2.792, 8.955, 5.326], [2.281, 8.405, 11.644], [10.185, 0.41, 13.036], [0.882, 6.451, 13.582], [6.173, 5.847, 10.089], [10.003, 7.322, 13.095], [0.823, 3.657, 5.585], [2.379, 9.912, 11.04], [6.391, 0.884, 9.876], [9.04, 1.222, 10.781], [7.784, 3.867, 10.495], [3.29, 2.814, 10.716], [3.788, 9.513, 8.127], [1.086, 4.467, 8.036], [6.609, 2.054, 5.475], [2.963, 7.455, 6.157], [5.447, 9.619, 11.608], [4.731, 3.863, 5.85], [6.613, 1.384, 12.392], [4.644, 5.43, 9.69], [4.02, 1.155, 5.321], [3.113, 7.025, 11.715], [4.461, 2.14, 13.923], [4.298, 1.558, 10.99], [8.201, 5.135, 7.156], [9.337, 1.757, 5.727], [6.716, 5.608, 6.587], [9.094, 3.218, 12.532], [8.079, 3.522, 7.184], [2.84, 0.066, 7.359], [6.01, 0.874, 8.349], [4.309, 4.059, 10.504], [5.057, 2.26, 6.007], [9.622, 5.495, 6.386], [9.039, 2.846, 10.959], [5.696, 0.715, 11.303], [3.342, 8.028, 7.634], [1.396, 0.926, 5.279], [5.08, 5.308, 6.575], [3.073, 1.72, 13.216], [5.943, 8.792, 15.641], [7.493, 1.018, 7.67], [2.532, 2.877, 12.174], [2.001, 6.03, 12.409], [1.676, 6.366, 6.174], [3.567, 6.504, 10.252], [8.754, 7.688, 12.05], [10.182, 3.271, 9.88], [4.261, 6.503, 5.776], [3.326, 9.778, 9.719], [1.772, 7.402, 14.537], [0.707, 5.04, 6.523], [9.922, 0.052, 11.498], [0.707, 1.94, 7.552], [0.352, 5.242, 14.486], [5.08, 1.998, 7.62], [7.232, 7.856, 12.665], [9.082, 4.76, 23.182], [5.587, 10.295, 21.014], [7.591, 10.068, 19.043], [3.831, 2.174, 24.287], [7.331, 2.175, 24.289], [2.387, 9.867, 16.723], [5.58, 6.123, 24.662], [1.597, 8.776, 18.234], [2.131, 0.229, 21.004], [8.915, 7.431, 20.972], [3.215, 8.063, 19.481], [9.202, 8.789, 19.468], [0.327, 8.897, 22.906], [9.083, 3.318, 24.711], [3.83, 8.896, 22.903], [7.21, 4.668, 18.964], [9.024, 2.208, 20.732], [3.835, 6.175, 22.703], [7.942, 2.154, 18.387], [9.966, 8.57, 17.43], [7.325, 8.895, 22.904], [9.075, 10.009, 23.189], [7.329, 6.176, 22.703], [9.076, 0.875, 24.661], [2.064, 5.336, 20.91], [0.146, 6.258, 20.676], [5.578, 10.013, 23.192], [7.335, 3.646, 22.895], [2.08, 3.316, 24.705], [0.283, 1.001, 20.561], [5.505, 5.002, 21.021], [5.293, 3.823, 19.339], [9.023, 4.893, 20.95], [0.331, 6.177, 22.702], [5.583, 4.763, 23.18], [5.579, 0.878, 24.668], [0.327, 7.42, 24.292], [9.132, 10.191, 21.073], [3.829, 7.421, 24.292], [7.537, 8.481, 15.715], [9.075, 8.564, 24.716], [5.683, 7.424, 20.528], [9.215, 3.611, 19.234], [4.038, 0.399, 18.736], [7.327, 6.248, 20.462], [0.329, 2.173, 24.286], [2.078, 6.121, 24.658], [3.833, 3.645, 22.893], [2.079, 0.874, 24.659], [0.327, 0.926, 22.702], [9.23, 4.086, 17.105], [7.409, 0.99, 20.514], [7.325, 7.42, 24.293], [0.641, 2.67, 19.387], [2.006, 4.136, 18.93], [2.078, 10.008, 23.187], [7.298, 3.574, 16.782], [3.876, 6.518, 20.585], [3.884, 5.362, 18.882], [0.177, 10.335, 18.978], [3.415, 2.906, 19.777], [7.856, 7.307, 18.693], [3.836, 0.926, 22.704], [2.078, 8.564, 24.714], [3.977, 1.063, 20.578], [1.731, 7.027, 17.353], [7.326, 0.926, 22.705], [0.331, 3.646, 22.891], [5.576, 8.567, 24.721], [2.082, 4.76, 23.18], [9.079, 6.123, 24.66], [5.581, 3.32, 24.706], [8.362, 0.232, 16.751], [2.069, 1.61, 14.488], [4.547, 7.247, 12.501], [7.666, 2.303, 15.293], [5.364, 3.222, 17.381], [5.071, 7.658, 16.42], [10.336, 2.833, 14.605], [0.592, 7.967, 19.875], [2.397, 3.804, 17.042], [5.403, 8.927, 18.684], [3.753, 1.451, 16.573], [3.257, 6.03, 16.145], [0.183, 5.177, 18.968], [1.117, 9.771, 14.644], [5.384, 9.016, 14.14], [6.581, 3.398, 13.386], [5.819, 2.248, 20.429], [8.963, 6.588, 16.516], [7.089, 5.014, 15.456], [10.328, 0.849, 15.818]]}, "structure_after_r2SCAN": {"cell_angstrom": [10.5, 10.5, 30.0], "elements": "O O Si O O O O O O Si Si O Si Si Si O O O Si O O O Si O O O Si Si O O Si O O O Si O Si O O Si O O O O O Si O Si O Si Si O O Si Si Si O O O O O Si O O O O Si Si O O O O Hf O O Hf Hf O O Hf O O O Hf O O O O O O O O O Hf O O O Hf Hf O O Hf O Hf O O Hf O Hf O Hf O O O Hf O Hf Hf O O O O O Hf Hf O Hf Hf Hf Hf O O O O O O Hf O O O O Hf O O Ac O O O O O Ac O O Ac Ac Ac O Ac O Ac O Ac O O", "tags": "01111011100000101111101111100001011011100010001001100011011011101101010121122121111122211211222211222111122221212111122222112112111111221122222211111111111111111111", "positions_angstrom": [[4.499, 5.243, 8.104], [2.208, 2.636, 9.518], [5.578, 8.352, 12.598], [9.05, 9.04, 11.215], [2.698, 0.202, 12.391], [5.368, 9.921, 7.934], [5.485, 10.14, 16.352], [0.788, 10.353, 10.581], [8.55, 6.314, 11.091], [0.792, 3.009, 8.754], [7.914, 2.068, 6.48], [8.447, 5.785, 8.613], [2.76, 0.124, 5.74], [0.438, 2.083, 5.97], [7.723, 5.422, 10.029], [2.792, 8.955, 5.326], [2.202, 8.375, 11.578], [10.085, 0.354, 12.901], [0.745, 6.391, 13.488], [6.141, 5.836, 10.07], [9.901, 7.349, 13.047], [0.823, 3.657, 5.585], [2.29, 9.882, 10.981], [6.358, 0.864, 9.876], [8.972, 1.184, 10.642], [7.744, 3.814, 10.372], [3.276, 2.783, 10.701], [3.788, 9.513, 8.127], [1.086, 4.467, 8.036], [6.609, 2.054, 5.475], [2.963, 7.455, 6.157], [5.336, 9.522, 11.498], [4.731, 3.863, 5.85], [6.536, 1.207, 12.426], [4.611, 5.406, 9.694], [4.02, 1.155, 5.321], [2.991, 6.972, 11.643], [4.312, 2.098, 13.912], [4.269, 1.522, 10.954], [8.201, 5.135, 7.156], [9.337, 1.757, 5.727], [6.716, 5.608, 6.587], [8.98, 3.148, 12.461], [8.079, 3.522, 7.184], [2.84, 0.066, 7.359], [6.01, 0.874, 8.349], [4.299, 4.032, 10.506], [5.057, 2.26, 6.007], [9.622, 5.495, 6.386], [8.979, 2.796, 10.893], [5.629, 0.626, 11.287], [3.342, 8.028, 7.634], [1.396, 0.926, 5.279], [5.08, 5.308, 6.575], [2.936, 1.683, 13.186], [5.711, 8.708, 15.573], [7.493, 1.018, 7.67], [2.474, 2.856, 12.125], [1.84, 5.985, 12.281], [1.676, 6.366, 6.174], [3.477, 6.45, 10.185], [8.658, 7.67, 11.982], [10.182, 3.248, 9.877], [4.261, 6.503, 5.776], [3.281, 9.764, 9.688], [1.676, 7.302, 14.439], [0.707, 5.04, 6.523], [9.827, -0.002, 11.374], [0.707, 1.94, 7.552], [0.183, 5.176, 14.361], [5.08, 1.998, 7.62], [7.128, 7.813, 12.578], [8.771, 4.736, 23.132], [5.29, 10.245, 20.979], [7.293, 9.979, 18.997], [3.519, 2.149, 24.238], [7.019, 2.15, 24.24], [2.136, 9.694, 16.681], [5.268, 6.098, 24.613], [1.264, 8.621, 18.139], [1.82, 0.17, 20.978], [8.611, 7.358, 20.942], [2.9, 7.937, 19.398], [8.892, 8.706, 19.435], [0.015, 8.873, 22.856], [8.772, 3.294, 24.662], [3.519, 8.872, 22.854], [6.91, 4.579, 18.939], [8.718, 2.139, 20.71], [3.523, 6.15, 22.654], [7.623, 2.054, 18.39], [9.674, 8.467, 17.429], [7.013, 8.871, 22.855], [8.764, 9.985, 23.14], [7.017, 6.152, 22.654], [8.764, 0.85, 24.612], [1.755, 5.266, 20.881], [-0.16, 6.189, 20.627], [5.267, 9.988, 23.143], [7.024, 3.622, 22.846], [1.768, 3.292, 24.656], [-0.022, 0.924, 20.492], [5.184, 4.925, 20.978], [4.987, 3.752, 19.283], [8.715, 4.829, 20.927], [0.019, 6.153, 22.653], [5.272, 4.738, 23.131], [5.268, 0.853, 24.619], [0.016, 7.395, 24.243], [8.827, 10.13, 21.03], [3.518, 7.396, 24.242], [7.297, 8.366, 15.68], [8.763, 8.54, 24.667], [5.366, 7.337, 20.472], [8.903, 3.531, 19.218], [3.743, 0.304, 18.711], [7.021, 6.178, 20.398], [0.017, 2.149, 24.236], [1.767, 6.096, 24.609], [3.521, 3.62, 22.844], [1.767, 0.85, 24.61], [0.015, 0.901, 22.653], [8.942, 3.983, 17.099], [7.106, 0.93, 20.417], [7.014, 7.396, 24.244], [0.332, 2.598, 19.353], [1.688, 4.063, 18.861], [1.767, 9.984, 23.138], [7.025, 3.461, 16.747], [3.563, 6.433, 20.518], [3.561, 5.267, 18.814], [-0.13, 10.268, 18.923], [3.102, 2.819, 19.697], [7.559, 7.212, 18.671], [3.525, 0.901, 22.655], [1.767, 8.539, 24.665], [3.678, 1.002, 20.519], [1.355, 6.851, 17.279], [7.015, 0.902, 22.656], [0.019, 3.622, 22.842], [5.264, 8.543, 24.672], [1.771, 4.736, 23.131], [8.768, 6.098, 24.611], [5.27, 3.296, 24.657], [8.13, 0.106, 16.683], [1.894, 1.555, 14.421], [4.443, 7.15, 12.418], [7.49, 2.203, 15.284], [5.071, 3.166, 17.334], [4.799, 7.584, 16.321], [10.154, 2.727, 14.62], [0.293, 7.898, 19.854], [2.044, 3.679, 16.984], [5.114, 8.831, 18.606], [3.455, 1.376, 16.567], [3.01, 5.914, 16.09], [-0.134, 5.1, 18.937], [0.974, 9.674, 14.513], [5.236, 8.949, 14.041], [6.465, 3.298, 13.349], [5.506, 2.182, 20.373], [8.788, 6.462, 16.472], [6.828, 4.882, 15.404], [10.126, 0.681, 15.729]]}, "run_times": ["melt and quench of 2 cells with the learned potential PET-MAD, 64 runs (164 atoms): 2,915 to 5,634 s each on 4 vCPUs (AMD EPYC, Intel Xeon).", "r²SCAN relaxation, 128 runs (164 atoms): 361 to 2,056 s each on 16 vCPUs (AMD EPYC, Intel Xeon).", "HSE06 single point, 4 runs (164 atoms): 862 to 1,192 s each on 16 vCPUs (AMD EPYC)."]}